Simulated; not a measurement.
{"formula": "BaCuV2O7", "space_group": "Pnma", "property": "magnetic ground state among collinear orders", "method": {"name": "r²SCAN", "program": "dft", "known_error": "On insulators without a U in our tests, it told rightly whether a magnet has a net moment or is an antiferromagnet in 124 of 135, missed measured ordered moments by 0.4 μB on average, and gave an order to 9 of 22 that really have none. Its competing phases and elements may have used one too. Put on one zero, their energies agreed within 0.13 meV per atom in nine of ten, but about one magnetic run in fifty ended in another state."}, "notes": ["The moments are spins alone, and a site's is that within a sphere whose radius is about 0.4 of its atom's shortest bond.", "A label such as O4 counts that element's sites, in the structure's order."], "caution": "Some of these results are doubtful; see the notes after them.", "values": {"magnetic_order": "ferromagnetic", "kind_of_order_is_decided_in_this_method": false, "net_moment_μB_per_formula_unit": 1.0, "magnetisation_T": 0.075, "site_moments_μB": {"Cu": 0.68, "O4": 0.06, "O5": 0.06}, "list_of_orders": [{"order": "parallel spins", "energy_meV_per_magnetic_atom": 0}, {"order": "spins opposed in none of the Cu–Cu pairs at 5.15 Å and half at 5.83 Å", "energy_meV_per_magnetic_atom": 0.0}, {"order": "spins opposed in none of the Cu–Cu pairs at 5.15 Å and all at 5.83 Å", "energy_meV_per_magnetic_atom": 0.1}, {"order": "spins opposed in half of the Cu–Cu pairs at 5.15 Å and half at 5.83 Å", "energy_meV_per_magnetic_atom": 0.4}, {"order": "spins opposed in all of the Cu–Cu pairs at 5.15 Å and half at 5.83 Å", "energy_meV_per_magnetic_atom": 0.5}]}, "structure": {"cell": {"a": 15.068, "b": 5.494, "c": 7.483}, "sites": [["Ba", "4c", 0.2009, 0.25, 0.1171], ["Cu", "4c", 0.1328, 0.25, 0.6143], ["V", "4c", 0.3941, 0.25, 0.8568], ["V", "4c", 0.4097, 0.25, 0.3862], ["O", "4c", 0.0174, 0.25, 0.1396], ["O", "4c", 0.374, 0.25, 0.6185], ["O", "4c", 0.4965, 0.25, 0.9192], ["O", "8d", 0.142, 0.4995, 0.7976], ["O", "8d", 0.1622, 0.4996, 0.4372]], "relaxed_in": "r²SCAN", "starting_structure": "a measured one from the Crystallography Open Database"}, "ground_state": {"method": "r²SCAN", "program": "dft", "energy_above_hull_meV_per_atom": 0}, "notes_on_the_results": {"notes": ["By their coarse meshes of k-points, the list's energies can be several meV off.", "The lowest orders that were compared lie within 1 meV per magnetic atom of each other, so in this method the crystal would order only below about 10 K, if at all, unless other pairs of spins couple more strongly.", "The magnetic order is undecided, since the lowest states are too close to rank with confidence. One of them has opposed spins and no net moment, and the values are for another.", "This is the lowest state found from ten collinear starts. The list's distances and energies, per Cu, are from rougher runs with fewer k-points, on the structure relaxed from parallel spins. In the rougher runs, an opposed order at +1.1 meV per Cu has a gap in r²SCAN that is 0.10 eV wider than parallel spins'. The list leaves out further states, from +0.7 up.", "Without a U, the gap in r²SCAN of a compound with moments on an open d shell can be several times too narrow."]}}